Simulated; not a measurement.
{"formula": "Cs5Au4F", "space_group": "I4", "property": "Mössbauer parameters", "of": {"nucleus": "197Au"}, "method": {"name": "r²SCAN", "program": "dft", "known_error": "Those of linear gold(I) were 11 to 38% too small, and those of square-planar gold(III) up to 1.9 mm/s off, most of all where the measured one is near zero."}, "notes": ["Spin–orbit coupling is left out, which can move the gradients at and beside Au. In our tests it moved some heavy elements' by next to nothing, and Bi's in Bi₂Se₃ by over half.", "Where the asymmetry is near 1, the signs and Vzz's axis say little.", "The line was fitted to shifts from −1.47 to +2.45 mm/s, so one outside that range may be further off.", "The remaining notes are on the crystal's structure and ground state.", "In an intermetallic compound, boride, carbide or silicide of a transition metal, the gap in r²SCAN can be too wide as well as too narrow."], "structure": {"cell": {"a": 10.978, "c": 7.171}, "sites": [["Cs", "2a", 0, 0, 0], ["Cs", "8c", 0.0909, 0.2629, 0.4468], ["Au", "8c", 0.0846, 0.3064, 0.9447], ["F", "2a", 0, 0, 0.4025]], "relaxed_in": "r²SCAN", "starting_structure": "a calculated one from the Alexandria database"}, "values": {"sites": {"Au": {"isomer_shift_mm_per_s": null, "quadrupole_splitting_mm_per_s": -0.19, "Vzz_1e21_V_per_m2": -1.59, "asymmetry": 0.87, "Vzz_axis": "at 46° to its shortest bond (to Cs)"}}}, "ground_state": {"method": "r²SCAN", "program": "dft", "energy_above_hull_meV_per_atom": 79, "magnetic_order": "none"}, "notes_on_the_results": {"notes": ["The parameters are for atoms at rest. Velocities are for the γ ray of 77.3 keV. The splitting has the sign of eQVzz, for the ground level's tabulated quadrupole moment Q of +547 mb (Stone, IAEA, INDC(NDS)-0833, 2021).", "At Au the isomer shift comes out as +8.65 mm/s.", "By Löwdin's projections in the DFT code, Au's d orbitals hold 9.83 electrons, and dxy + dx²−y² − (dxz + dyz)/2 − dz² is −0.01, with z along the axis of Vzz. These counts move charge from anions to cations, so they compare only between sites with like neighbours, and to about 0.03 electron. A positive imbalance makes Vzz more positive, but uneven p orbitals, which aren't counted, often outweigh it.", "The isomer shift is against a source in Pt, from the density at the nucleus by a straight line that is fitted to the measured shifts of 12 sites. It misses those by nearly a fifth of their range, so the shift isn't given as a value."]}, "run_times": {"this_property": ["r²SCAN single point with electric field gradients (10 atoms, 96 k-points): 30 s on 4 vCPUs (Intel Xeon).", "r²SCAN single point (10 atoms, 96 k-points): 35 s on 4 vCPUs (Intel Xeon).", "Together these used 4.3 vCPU-minutes."]}}